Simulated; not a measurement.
{"formula": "Fe5NiPt4", "space_group": "Pmmm", "property": "band gap", "method": {"name": "HSE06, without phonons or spin–orbit coupling", "program": "dft", "known_error": "In our tests HSE06 closed several narrow gaps, of up to 0.3 eV, and an optical one of 0.75 eV. A zero can also be false where the real crystal has a lower symmetry."}, "notes": ["The remaining notes are on the crystal's structure and ground state.", "r²SCAN puts the magnetic metals Cr, Fe and Co too low in energy beside many of their compounds, so one that has been made can seem unstable, most of all where that element is among its competing phases.", "r²SCAN can give a metal moments that are too large, or that the real one lacks, and can choose the wrong order."], "structure": {"cell": {"a": 2.71, "b": 3.673, "c": 13.5}, "sites": [["Fe", "1a", 0, 0, 0], ["Fe", "2q", 0, 0, 0.2059], ["Fe", "2q", 0, 0, 0.4105], ["Ni", "1h", 0.5, 0.5, 0.5], ["Pt", "2t", 0.5, 0.5, 0.1025], ["Pt", "2t", 0.5, 0.5, 0.3085]], "relaxed_in": "r²SCAN", "starting_structure": "a calculated one from the Alexandria database"}, "values": {"band_gap_eV": 0.0}, "ground_state": {"method": "r²SCAN", "program": "dft", "energy_above_hull_meV_per_atom": 15, "band_gap_eV": 0.0, "band_gap_with_spin_orbit_eV": 0.0, "magnetic_order": "ferromagnetic"}, "repeats": [{"of": "relaxation and ground state", "report": ["It gave no result. It was stopped before it finished."], "run_times": {"this_calculation": ["The learned potential PET-OMat, finite-difference Hessian to precondition DFT's relaxation, 2 runs (10 atoms): 9 to 10 s each on 4 vCPUs (Intel Xeon)."]}}], "notes_on_the_results": {"notes": ["Neither spin has a gap at the Fermi level in HSE06.", "HSE06's result is from a start with a U on the d or f orbitals (but none in the result), which ends 2 meV per atom below the usual start, with no atom moved."]}, "run_times": {"this_property": ["HSE06 single point with band energies, 2 runs (10 atoms, 100 k-points, bands at 14 k-points, spin-polarised): 58 to 75 s each on 16 vCPUs (AMD EPYC).", "HSE06 single point (10 atoms, 100 k-points, spin-polarised): 67 s on 16 vCPUs (AMD EPYC).", "Together these used 53 vCPU-minutes."]}}